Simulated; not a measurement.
{"formula": "Nb5VSb2", "space_group": "P-4m2", "property": "optical response and colour of a metal", "method": {"name": "r²SCAN", "program": "dft", "known_error": "In our tests on 21 metals, its reflectance near 633 nm missed the measured one by 4 percentage points in the median, but by 19 to 28 in copper, TiN and AuAl₂, and in an earlier test by 38 in VN."}, "notes": ["The spectrum is that of independent particles, without local fields or spin–orbit coupling. The free electrons' damping isn't calculated, but taken as 0.1 eV. The transitions between bands are smeared by 0.1 eV, and their lifetimes, which would smooth peaks and dips, are left out.", "A reflectance is a flat surface's at normal incidence, and the colour is that of its mirror reflection in daylight. They and ε are means over polarisations. The film is free-standing and has that mean ε, and the sunlight is AM1.5G. The sphere is far smaller than the wavelength, and a value for a range is a mean over photon energy.", "The lowest plasmon is taken as the first energy at which ε₁ rises through zero with an ε₂ under 2, or under 5 if that zero is sharp. The strongest peak of energy loss can lie far higher. Over 8 eV ε₁ often grazes zero, so the plasmon can be many eV wide, and another zero could have counted. Its energy hasn't been tested against measurement."], "values": {"unscreened_plasma_energy_of_free_electrons_eV": 2.25, "least_unscreened_plasma_energy_over_polarisations_eV": 2.14, "polarisation_of_plasmon_and_onset": "none, as they are those of the mean ε", "lowest_plasmon_eV": 20.1, "interband_onset_eV": null, "reflectance_percent": {"450 nm": 56, "550 nm": 59, "633 nm": 59, "650 nm": 59}, "permittivity_at_633_nm": {"ε1": 4.1, "ε2": 31}, "interband_ε2": {"0.5 eV": 88, "0.75 eV": 57, "1 eV": 42, "1.25 eV": 43, "1.5 eV": 37, "2 eV": 31, "3 eV": 21, "5 eV": 9.2}, "colour_CIELAB": {"L*": 81, "a*": 0, "b*": 2, "C*": 2}, "sunlight_absorbed_by_an_opaque_piece_percent": 39, "daylight_through_a_10_nm_film_percent": 15, "width_of_hyperbolic_range_eV": 0.0, "absorption_of_a_small_sphere_in_water_um2_per_um3": {"400 to 700 nm": 10, "700 to 1350 nm": 3.6}, "mean_interband_ε2_from_800_to_2500_nm": 50}, "structure": {"cell": {"a": 5.242, "c": 5.204}, "sites": [["Nb", "1a", 0, 0, 0], ["Nb", "4k", 0.2501, 0.5, 0.2475], ["V", "1d", 0, 0, 0.5], ["Sb", "2g", 0, 0.5, 0.7433]], "relaxed_in": "r²SCAN", "starting_structure": "a calculated one from the Open Quantum Materials Database"}, "ground_state": {"method": "r²SCAN", "program": "dft", "energy_above_hull_meV_per_atom": 31, "magnetic_order": "none"}, "notes_on_the_results": {"notes": ["The free electrons' plasma energy is 2.25 eV (2.3 across c and 2.1 along c). The mean ε₁ first rises through zero at 0.12 eV, but with an ε₂ of 374 that is too damped to count as a plasmon. The lowest zero that is sharp, or has little loss, is the plasmon at 20.10 eV.", "Up to 8 eV, the mean ε₂ of the transitions between bands has a local peak of 11 at 6.2 eV. It is already over 1 at 0.3 eV, the lowest energy that is looked at, so no onset is given. A clear window, in which it stays under 1 just above the plasmon, is looked for only where the plasmon lies under 5 eV.", "At 633 nm, depending on the polarisation, it reflects 60% across c and 57% along c, a contrast of 2 points by the unrounded values.", "The absorption of a small sphere of it in water has no strong, clear peak between 0.5 and 5 eV, but rises to 58 μm² per μm³ by 5 eV. The sphere's plasmon needs ε₁ near −3.5 and a small ε₂.", "From 2.43 eV to 3.10 eV, ε₁ is negative for one polarisation and positive for another, and that is the widest of several such stretches. But to count as hyperbolic it has to be larger in size than ε₂ in both, and no such range is 0.05 eV wide. Within that stretch it comes nearest at 2.84 eV, where ε is −2.2 + 24i across c and 1.4 + 20i along c."]}, "run_times": {"this_property": ["r²SCAN single point with independent-particle optics (8 atoms, 432 k-points, 131 bands, k·p interpolation between the k-points): 98 s on 4 vCPUs (AMD EPYC)."]}}